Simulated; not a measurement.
{"formula": "HfZr2Rh5", "space_group": "Pbam", "property": "relaxed structure and formation energy", "method": {"name": "r²SCAN", "program": "dft", "known_error": "On alloys and other crystals with few anions or none in our tests, it missed measured formation enthalpies by 0.05 eV per atom and volumes by 1.5% on average. Its competing phases and elements may have used any of our builds. Put on one zero, their energies agreed within 0.13 meV per atom in nine of ten, but about one magnetic run in fifty ended in another state."}, "notes": ["A learned potential took the relaxation's first steps, and DFT finished it. No distortion of lower symmetry was looked for, except any that an order of spins or orbitals brings, so the crystal may be unstable against one.", "The values with spin–orbit coupling rest on a further run, with no atom moved. All the others leave it out.", "The hull is built from a list of measured and predicted phases of these elements, in the same method. Most of those were relaxed by a learned potential and then loosely by DFT, which in a few left the potential's cell as it was.", "In our tests the cohesive energies of 22 transition metals missed by 0.4 eV per atom on average, and a compound carries its elements' errors in proportion.", "The states at the Fermi level are averaged over about 0.1 eV.", "A label such as Rh1 counts that element's sites, in the structure's order.", "The formation energy is relative to hcp Hf, ω-Zr (lower in r²SCAN than its usual form) and fcc Rh.", "Our list of phases has no other structure of this formula, so none was compared."], "structure": {"cell": {"a": 5.605, "b": 10.915, "c": 4.266}, "sites": [["Hf", "2a", 0, 0, 0], ["Zr", "4h", 0.1572, 0.3539, 0.5], ["Rh", "2c", 0, 0.5, 0], ["Rh", "4g", 0.0982, 0.7569, 0], ["Rh", "4h", 0.1836, 0.1071, 0.5]], "relaxed_in": "r²SCAN", "before_relaxation": {"source": "a guess, made by putting other elements into another crystal's structure, and relaxing or resizing it with learned potentials", "space_group": "Pbam", "cell": {"a": 5.625, "b": 10.91, "c": 4.259}, "sites": [["Hf", "2a", 0, 0, 0], ["Zr", "4h", 0.1525, 0.3533, 0.5], ["Rh", "2c", 0, 0.5, 0], ["Rh", "4g", 0.1015, 0.7566, 0], ["Rh", "4h", 0.1809, 0.1068, 0.5]]}}, "values": {"formation_energy_eV_per_atom": -0.9, "energy_above_hull_meV_per_atom": 0, "cohesive_energy_eV_per_atom": 6.52, "band_gap_eV": 0.0, "states_at_fermi_level_per_eV_per_atom": 0.39, "unenhanced_sommerfeld_coefficient_mJ_per_K2_per_mol_of_atoms": 0.92, "density_g_per_cm3": 11.14, "volume_Å3_per_atom": 16.31, "magnetic_order": "none", "formation_energy_with_spin_orbit_eV_per_atom": -0.901, "band_gap_with_spin_orbit_eV": 0.0, "states_at_fermi_level_with_spin_orbit_per_eV_per_atom": 0.39, "dimensions_of_bonding": 3, "is_polar": false, "nearest_neighbours_Å": {"Hf–Rh": 2.64, "Zr–Rh": 2.69}, "neighbours": {"Hf": "8 Rh (4 at 2.64, 2 at 2.71 and 2 at 2.80 Å) and 4 Zr at 3.28 Å", "Zr": "10 Rh at 2.69 to 2.98 Å and 2 Hf at 3.28 Å", "Rh1": "2 Hf at 2.80 Å, 4 Zr at 2.81 Å and 6 Rh (2 at 2.86 and 4 at 3.01 Å) [cuboctahedron]", "Rh2": "1 Hf at 2.71 Å, 4 Zr (2 at 2.75 and 2 at 2.84 Å) and 7 Rh at 2.81 to 3.04 Å", "Rh3": "2 Hf at 2.64 Å, 4 Zr at 2.69 to 2.98 Å and 7 Rh at 2.95 to 3.11 Å"}, "shortest_distances_of_other_pairs_Å": {"Zr–Zr": 3.61}, "lowest_mixture_of_other_formulas": [{"formula": "Zr3Rh5", "space_group": "Cmcm", "share_of_atoms": 0.667, "formation_energy_eV_per_atom": -0.865, "structure_is_from": "the Materials Project"}, {"formula": "Hf3Rh5", "space_group": "Pbam", "share_of_atoms": 0.333, "formation_energy_eV_per_atom": -0.945, "structure_is_from": "the Materials Project"}], "energy_above_that_mixture_meV_per_atom": -8}, "notes_on_the_results": {"notes": ["The relaxed crystal is itself among the listed phases, one built by analogy with a form of Zr₂Rh₅Sn.", "No lower state came from starting with parallel spins."]}, "run_times": {"relaxation_and_ground_state": ["The learned potential PET-MAD, first guess at the structure, which DFT may not use (16 atoms): 13 s on 4 vCPUs (Intel Xeon).", "r²SCAN single point, 2 runs (16 atoms): 27 s (140 k-points, light settings) and 34 s (40 k-points, spin-polarised) on 4 vCPUs (Intel Xeon).", "r²SCAN single point, 3 runs (16 atoms): from 12 s (140 k-points, spin-polarised, light settings) to 18 s (378 k-points) on 16 vCPUs (AMD EPYC), summing to 44 s.", "r²SCAN relaxation (16 atoms, 168 k-points, 5 steps): 17 s on 16 vCPUs (AMD EPYC).", "r²SCAN single point with band energies (16 atoms, 180 k-points, bands at 177 k-points): 21 s on 16 vCPUs (AMD EPYC).", "r²SCAN single point with density of states (16 atoms, 105 k-points, 840-point k-mesh for the density of states): 24 s on 16 vCPUs (AMD EPYC).", "r²SCAN+SOC single point with density of states (16 atoms, 105 k-points, 840-point k-mesh for the density of states): 74 s on 16 vCPUs (AMD EPYC).", "Together these used 53 vCPU-minutes."]}}